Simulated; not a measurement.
{"formula": "Nb3Te", "space_group": "Pm-3n", "property": "surface energy and work function", "of": {"face": "(1 0 0)", "terminations": ["Nb, with Nb2Te at 1.32 Å beneath it as cut", "Nb2Te, with Nb at 1.32 Å beneath it as cut"]}, "method": {"name": "r²SCAN on a slab", "program": "dft", "known_error": "In our r²SCAN tests, work functions were 0.2 eV too low on average and up to 0.7 (37 faces of 16 crystals), and five elements' mean surface energies within 21% of measurement; compounds' are untested."}, "notes": ["The surface stress is rough: in our test on one face of a metal, it went from 0.8 to 1.9 N/m with the mesh and the thickness.", "The cut breaks 32.4 Nb–Nb (2.63 to 3.23 Å) and 21.6 Nb–Te (2.95 Å) bonds per nm², for the two new faces together.", "The slab's two sides differ, so its energy and stress are their means, and any pair of numbers is in the order of the terminations.", "The slab is bare and stoichiometric. A learned potential (PET-OMat) chose its cut and starting positions, from which r²SCAN relaxed it, with its middle held. A reconstruction may have been missed, and no other thickness was tried.", "The values leave out spin–orbit coupling.", "The remaining notes are on the crystal's structure and ground state.", "The measured crystal that matches it was made under high pressure, and may be only metastable at normal pressure."], "structure": {"cell": {"a": 5.269}, "sites": [["Nb", "6c", 0.25, 0, 0.5], ["Te", "2a", 0, 0, 0]], "relaxed_in": "r²SCAN", "starting_structure": "a measured one from the Crystallography Open Database", "slab": {"atoms": 24, "thickness_A": 15.8, "surface_cell": {"a": 5.27, "b": 5.27, "gamma": 90.0}}}, "values": {"mean_surface_energy_J_per_m2": 1.96, "work_function_eV": [3.7, 3.78], "mean_tensile_surface_stress_averaged_over_directions_N_per_m": 1.7, "outer_atoms_move_out_from_slab_middle_A": [{"Nb": -0.18}, {"Nb": -0.24, "Te": 0.14}]}, "ground_state": {"method": "r²SCAN", "program": "dft", "energy_above_hull_meV_per_atom": 29, "magnetic_order": "none"}, "notes_on_the_results": {"notes": ["Another cut of this face gives 1.9 J/m²."]}, "run_times": {"this_property": ["The learned potential PET-OMat, first guess at the structure, which DFT may not use (8 atoms): 7 s on 4 vCPUs (Intel Xeon).", "The learned potential PET-OMat, screening and relaxations of candidate slabs, 3 runs (at most 112 atoms): from 36 s (1 face) to 2.0 min (8 faces) on 16 vCPUs (AMD EPYC), summing to 3.5 min.", "r²SCAN relaxation in a fixed cell, 7 runs (cell with vacuum): from 87 s (24 atoms, 35 k-points, 5 steps) to 18 min (64 atoms, 15 k-points, 6 steps) on 16 vCPUs, summing to 48 min.", "r²SCAN single point, 9 runs: from 31 s (16 atoms, 832 k-points) to 9.9 min (64 atoms, 40 k-points, cell with vacuum) on 16 vCPUs, summing to 29 min.", "r²SCAN single point, 3 runs (8 atoms): from 13 s (1,573 k-points) to 39 s (1,584 k-points) on 4 vCPUs (AMD EPYC), summing to 86 s.", "Together these used 22 vCPU-hours.", "These runs were for 7 cuts of its faces together."]}}